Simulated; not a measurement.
{"formula": "Cs2SnP2Se6", "space_group": "P2_1/c", "property": "relaxed structure and ground state", "method": {"name": "vdW-DF2", "program": "VASP 6.6.1", "in_general": "The crystal is relaxed with density functional theory in VASP, a plane-wave PAW code, using vdW-DF2, a nonlocal van der Waals functional, with spin. DFT starts from a learned potential's guess (PET-MAD or PET-OMat) where that lies near the starting structure, and from the starting structure too where the guess goes far. A few collinear magnetic orders are tried wherever a moment survives, and the relaxation keeps the starting symmetry unless such an order lowers it. All this is at 0 K, for perfectly ordered crystals, without zero-point energy, spin–orbit coupling or a Hubbard U. VASP gives the energies, forces and stresses, and our own optimiser moves the atoms and the cell, with the stress corrected for the finite cutoff."}, "structure": {"cell": {"a": 10.479, "b": 13.068, "c": 11.858, "beta": 93.83}, "sites": [["Cs", "4e", 0.1068, 0.1612, 0.1042], ["Cs", "4e", 0.3384, 0.6517, 0.8431], ["Sn", "4e", 0.2874, 0.0228, 0.7241], ["P", "4e", 0.0172, 0.0431, 0.4135], ["P", "4e", 0.4674, 0.5816, 0.4663], ["Se", "4e", -0.0029, 0.58, 0.7757], ["Se", "4e", 0.1524, 0.653, 0.1115], ["Se", "4e", 0.2059, 0.1212, 0.4275], ["Se", "4e", 0.2483, 0.5633, 0.4399], ["Se", "4e", 0.4734, 0.2009, 0.9078], ["Se", "4e", 0.453, 0.0988, 0.205]], "relaxed_in": "vdW-DF2", "starting_structure": "a measured one from the Crystallography Open Database", "before_relaxation": {"space_group": "P2_1/c", "cell": {"a": 10.23, "b": 12.99, "c": 10.95, "beta": 94.53}, "sites": [["Cs", "4e", 0.114, 0.1658, 0.0978], ["Cs", "4e", 0.3426, 0.6563, 0.8407], ["Sn", "4e", 0.2774, 0.0184, 0.7303], ["P", "4e", 0.022, 0.0396, 0.4123], ["P", "4e", 0.4707, 0.5792, 0.4663], ["Se", "4e", 0.0004, 0.5792, 0.7695], ["Se", "4e", 0.1366, 0.6526, 0.1178], ["Se", "4e", 0.2126, 0.1068, 0.4346], ["Se", "4e", 0.2551, 0.5718, 0.4591], ["Se", "4e", 0.4426, 0.1911, 0.9076], ["Se", "4e", 0.4643, 0.094, 0.217]]}}, "values": {"volume_Å3_per_atom": 36.82, "density_g_per_cm3": 3.77, "formation_energy_eV_per_atom": -0.613, "band_gap_eV": 1.34, "least_direct_gap_eV": 1.37, "magnetic_order": "none"}, "measured": ["Measured at 293 K: a = 10.230 Å, b = 12.990 Å, c = 10.950 Å and β = 94.53° (Haynes et al., Journal of the American Chemical Society, 2017; COD 4131436). The relaxed volume is 11.7% larger. In the measured cell, the relaxed fractional coordinates put the farthest atom 0.34 Å from its measured place."], "notes_on_the_results": {"notes": ["Relaxed Cs₂SnP₂Se₆: space group P2_1/c, 44 atoms in the primitive cell, 36.82 Å³ per atom, 3.77 g/cm³", "Neighbours: Cs1 has 9 Se at 3.72 to 4.47 Å [2 more Se at 4.65 to 4.69 Å]. Cs2 has 9 Se at 3.73 to 4.14 Å [1 more Se at 4.95 Å]. Sn has 4 Se at 2.85 to 3.21 Å [SnSe₄, all to one side, with angles of 75 to 158°; 1 more Se at 3.66 Å]. P1 and P2 have 3 Se at 2.22 to 2.31 Å and 1 P at 2.36 to 2.39 Å. Se1 and Se4 have 1 P at 2.29 to 2.31 Å, 1 Sn at 2.85 to 3.07 Å (P–Se–Sn 83 to 88°) and 3 Cs at 3.73 to 4.03 Å. Se2 has 1 P at 2.29 Å, 1 Sn at 2.97 Å (P–Se–Sn 85°) and 4 Cs at 3.84 to 4.47 Å. Se3 has 1 P at 2.22 Å and 3 Cs (1 at 3.72, 1 at 3.94 and 1 at 3.98 Å). Se5 has 1 P at 2.22 Å and 2 Cs at 3.73 and 3.94 Å. Se6 has 1 P at 2.26 Å, 1 Sn at 3.21 Å (P–Se–Sn 80°) and 3 Cs (1 at 3.83, 1 at 3.89 and 1 at 3.99 Å). The shortest Sn–P distance is 3.59 Å and Cs–P 3.98 Å.", "Formation energy: −0.613 eV per atom, from bcc Cs (space group Im-3m), grey Sn (space group Fd-3m), black P (space group Cmce; measured enthalpies usually start from red P or else from white P, which lies higher) and trigonal Se (space group P3_121).", "Magnetism: no moments survive from a start with parallel spins.", "Band gap (vdW-DF2): 1.34 eV, indirect, from the zone-boundary point k = (0.5, 0, 0) to Γ. The least direct gap is 1.37 eV, at Γ. Here k is in the reciprocal axes of the conventional cell."]}, "run_times": {"this_calculation": ["The learned potential PET-MAD, first guess at the structure, which DFT may not use (44 atoms): 12 s on 4 vCPUs (AMD EPYC).", "VASP, vdW-DF2 single point (44 atoms, 4 k-points, spin-polarised, light settings): 4.7 min on 32 vCPUs (AMD EPYC).", "The learned potential PET-OMat, finite-difference Hessian to precondition DFT's relaxation, 2 runs (44 atoms): 14 to 17 s each on 4 vCPUs (AMD EPYC).", "VASP, vdW-DF2 relaxation, 2 runs (44 atoms): 23 min (16 k-points, 3 steps) and 42 min (4 k-points, 11 steps) on 32 vCPUs (AMD EPYC).", "VASP, vdW-DF2 single point with band energies (44 atoms, 8 k-points, bands at 56 k-points): 42 min on 32 vCPUs (AMD EPYC).", "Together these used 60 vCPU-hours."]}}